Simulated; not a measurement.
{"formula": "SrAu5", "space_group": "P6/mmm", "property": "electric field gradients and quadrupole couplings", "method": {"name": "r²SCAN", "program": "dft", "known_error": "These runs use's own PAW data, which differ from the ground state's."}, "notes": ["The gradients are for atoms at rest. Vzz is the tensor's principal value of largest size. A coupling is the size of eQVzz/h, for the isotope's tabulated quadrupole moment Q (Stone, IAEA, INDC(NDS)-0833, 2021). A site's number counts its element's sites in the structure's order.", "Spin–orbit coupling is left out, which can move the gradients at and beside Au. In our tests it moved some heavy elements' by next to nothing, and Bi's in Bi₂Se₃ by over half."], "caution": "Some of these results are doubtful; see the notes after them.", "values": {"sites": {"Sr": {"Vzz_1e21_V_per_m2": 5.75, "asymmetry": 0.0, "isotope": "87Sr", "quadrupole_coupling_size_MHz": 42.4, "highest_NQR_line_MHz": 7.06}, "Au1": {"Vzz_1e21_V_per_m2": -24.4, "asymmetry": 0.0, "Vzz_axis": "along c", "isotope": "197Au", "quadrupole_coupling_size_MHz": 322, "highest_NQR_line_MHz": 161}, "Au2": {"Vzz_1e21_V_per_m2": 22.9, "asymmetry": 0.7, "Vzz_axis": "at right angles to c", "isotope": "197Au", "quadrupole_coupling_size_MHz": 303, "highest_NQR_line_MHz": 163}}}, "structure": {"cell": {"a": 5.662, "c": 4.607}, "sites": [["Sr", "1a", 0, 0, 0], ["Au", "2c", "1/3", "2/3", 0], ["Au", "3g", 0.5, 0, 0.5]], "relaxed_in": "r²SCAN", "starting_structure": "a measured one from the Crystallography Open Database"}, "ground_state": {"method": "r²SCAN", "program": "dft", "energy_above_hull_meV_per_atom": 0, "magnetic_order": "none"}, "notes_on_the_results": {"notes": ["By Löwdin's projections in the DFT code, Au1's d orbitals hold 9.74 electrons, and dxy + dx²−y² − (dxz + dyz)/2 − dz² is +0.04, with z along the axis of Vzz; Au2's d orbitals hold 9.73 electrons, and dxy + dx²−y² − (dxz + dyz)/2 − dz² is −0.03, with z along the axis of Vzz. These counts move charge from anions to cations, so they compare only between sites with like neighbours, and to about 0.03 electron. A positive imbalance makes Vzz more positive, but uneven p orbitals, which aren't counted, often outweigh it.", "The gradient at Au1 and Au2 is less sure than the known error says. Those of linear gold(I) were 11 to 38% too small, and those of square-planar gold(III) up to 1.9 mm/s off, most of all where the measured one is near zero.", "At Sr, a coarser mesh of k-points may change the gradient by up to a quarter, or by 0.04 × 10²¹ V/m² where it is small.", "The remaining notes are on the crystal's structure and ground state.", "Learned potentials relaxed some other structures of this formula and put them higher, and DFT didn't calculate them, so one may still be lower."]}, "run_times": {"this_property": ["r²SCAN single point with electric field gradients (6 atoms, 4,050 k-points): 40 s on 4 vCPUs (Intel Xeon).", "r²SCAN single point with electric field gradients on a coarser k-mesh as a check (6 atoms, 1,694 k-points): 36 s on 4 vCPUs (Intel Xeon).", "r²SCAN single point (6 atoms, 891 k-points): 14 s on 4 vCPUs (Intel Xeon).", "Together these used 6.0 vCPU-minutes."]}}